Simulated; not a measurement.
{"formula": "Al2Mo3O12", "space_group": "P2_1/c", "property": "relaxed structure and ground state", "method": {"name": "PBE0", "program": "dft", "in_general": "The crystal is relaxed with density functional theory in a plane-wave PAW code, using PBE0, a hybrid functional with a quarter of exact exchange, with spin. DFT starts from a learned potential's guess (PET-MAD or PET-OMat) where that lies near the starting structure, and from the starting structure too where the guess goes far. A few collinear magnetic orders are tried wherever a moment survives, and the relaxation keeps the starting symmetry unless such an order lowers it. All this is at 0 K, for perfectly ordered crystals, without zero-point energy, spin–orbit coupling, a Hubbard U or long-range dispersion forces. Here r²SCAN relaxes each crystal first and searches its magnetic orders. PBE0 then relaxes it again on a coarser k-mesh, and its energy is corrected to the usual mesh by the change that r²SCAN shows between the two. In HSE06, where we tested it, that leaves an error of about 2 meV per atom in an insulator, and up to 20 in a metal. Where both functionals give a crystal no moments and a gap of over 0.15 eV, and r²SCAN shows that the coarser mesh displaces its structure, that is corrected in the same way."}, "values": {"volume_Å3_per_atom": 15.36, "density_g_per_cm3": 3.4, "formation_energy_eV_per_atom": -2.32, "band_gap_eV": 6.2, "magnetic_order": "none"}, "structure": {"cell": {"a": 15.542, "b": 9.134, "c": 15.539, "beta": 108.79}, "sites": [["Al", "4e", 0.0654, 0.0339, 0.184], ["Al", "4e", 0.1841, 0.0337, 0.5658], ["Al", "4e", 0.316, 0.5338, 0.4344], ["Al", "4e", 0.434, 0.5335, 0.8159], ["Mo", "4e", 0.0135, 0.75, 0.0134], ["Mo", "4e", 0.1247, 0.1159, 0.7695], ["Mo", "4e", 0.2304, 0.6159, 0.8752], ["Mo", "4e", 0.269, 0.1156, 0.1243], ["Mo", "4e", 0.3757, 0.6157, 0.2309], ["Mo", "4e", 0.4866, 0.2499, 0.4867], ["O", "4e", 0.0345, 0.624, 0.602], ["O", "4e", 0.0031, 0.6601, 0.4111], ["O", "4e", 0.036, 0.4925, 0.2802], ["O", "4e", 0.0882, 0.1579, 0.4973], ["O", "4e", 0.0962, 0.198, 0.2625], ["O", "4e", 0.1032, 0.6257, 0.0362], ["O", "4e", 0.1374, 0.5882, 0.7772], ["O", "4e", 0.1695, 0.068, 0.1464], ["O", "4e", 0.1475, 0.0682, 0.6703], ["O", "4e", 0.2192, 0.508, 0.9639], ["O", "4e", 0.2225, 0.0883, 0.8628], ["O", "4e", 0.2376, 0.698, 0.4035], ["O", "4e", 0.2621, 0.1984, 0.5955], ["O", "4e", 0.2803, 0.4931, 0.5359], ["O", "4e", 0.2781, 0.5874, 0.1376], ["O", "4e", 0.3299, 0.5677, 0.8531], ["O", "4e", 0.3619, 0.0882, 0.2224], ["O", "4e", 0.3532, 0.5675, 0.3301], ["O", "4e", 0.4036, 0.698, 0.7378], ["O", "4e", 0.3976, 0.1247, 0.9653], ["O", "4e", 0.4113, 0.6594, 0.5027], ["O", "4e", 0.4644, 0.1253, 0.3973], ["O", "4e", 0.4647, 0.508, 0.2201], ["O", "4e", 0.5028, 0.6585, 0.9114]], "relaxed_in": "PBE0", "starting_structure": "a measured one from the Crystallography Open Database", "before_relaxation": {"space_group": "P2_1/c", "cell": {"a": 15.425, "b": 9.044, "c": 15.38, "beta": 109}, "sites": [["Al", "4e", 0.05, 0.046, 0.177], ["Al", "4e", 0.179, 0.029, 0.562], ["Al", "4e", 0.313, 0.526, 0.432], ["Al", "4e", 0.42, 0.521, 0.811], ["Mo", "4e", 0.018, 0.745, 0.0154], ["Mo", "4e", 0.1318, 0.122, 0.7738], ["Mo", "4e", 0.2194, 0.626, 0.8663], ["Mo", "4e", 0.2563, 0.111, 0.113], ["Mo", "4e", 0.3805, 0.618, 0.2335], ["Mo", "4e", 0.4888, 0.247, 0.4923], ["O", "4e", 0.0095, 0.608, 0.5897], ["O", "4e", 0.0155, 0.68, 0.4064], ["O", "4e", 0.046, 0.501, 0.2805], ["O", "4e", 0.0737, 0.128, 0.5022], ["O", "4e", 0.0958, 0.19, 0.2648], ["O", "4e", 0.1197, 0.646, 0.0667], ["O", "4e", 0.1236, 0.599, 0.7616], ["O", "4e", 0.1482, 0.069, 0.1282], ["O", "4e", 0.1676, 0.083, 0.6779], ["O", "4e", 0.2013, 0.528, 0.9563], ["O", "4e", 0.2314, 0.105, 0.8707], ["O", "4e", 0.2307, 0.683, 0.3892], ["O", "4e", 0.2506, 0.208, 0.5708], ["O", "4e", 0.2727, 0.515, 0.5369], ["O", "4e", 0.2946, 0.57, 0.1326], ["O", "4e", 0.3225, 0.557, 0.8495], ["O", "4e", 0.3445, 0.098, 0.2175], ["O", "4e", 0.3562, 0.563, 0.3312], ["O", "4e", 0.397, 0.697, 0.7363], ["O", "4e", 0.4036, 0.115, 0.986], ["O", "4e", 0.4073, 0.673, 0.5047], ["O", "4e", 0.4471, 0.139, 0.3917], ["O", "4e", 0.4817, 0.52, 0.2317], ["O", "4e", 0.498, 0.642, 0.9096]]}}, "measured": ["The calculation began from the structure of COD 1530062 (Harrison et al., Journal of Solid State Chemistry, 1988)."], "notes_on_the_results": {"notes": ["Relaxed Al₂Mo₃O₁₂: space group P2_1/c, which is within 0.1 Å of space group Pbcn, 136 atoms in the primitive cell, 15.36 Å³ per atom, 3.40 g/cm³", "Neighbours: Al1, Al2, Al3 and Al4 have 6 O at 1.87 to 1.91 Å [AlO₆ octahedron]. Mo1, Mo2, Mo3, Mo4, Mo5 and Mo6 have 4 O at 1.74 to 1.75 Å [MoO₄ tetrahedron]. O1, O2, O3, O4, O5, O6, O7, O8, O9, O10, O11, O12, O13, O14, O15, O16, O17, O18, O19, O20, O21, O22, O23 and O24 have 1 Mo at 1.74 to 1.75 Å and 1 Al at 1.87 to 1.91 Å (Mo–O–Al 145 to 173°). The shortest Al–Mo distance is 3.47 Å.", "Formation energy: −2.320 eV per atom, from fcc Al (space group Fm-3m), bcc Mo (space group Im-3m) and O₂ molecules.", "Magnetism: no moments.", "r²SCAN had relaxed the crystal to 14.96 Å³ per atom.", "Band gap (PBE0): 6.20 eV. Whether it is direct is left open, since the calculated cell is nearly 2 copies of a smaller one, whose bands it folds together. On this structure r²SCAN's gap is 4.35 eV."]}, "run_times": {"this_calculation": ["The learned potential PET-MAD, first guess at the structure, which DFT may not use (136 atoms): 55 s on 4 vCPUs (AMD EPYC).", "r²SCAN single point, 4 runs (136 atoms): from 20 s (2 k-points) to 92 s (9 k-points, spin-polarised) on 16 vCPUs, summing to 4.2 min.", "r²SCAN relaxation (136 atoms, 9 k-points, 6 steps): 59 s on 16 vCPUs (Intel Xeon).", "PBE0 relaxation (136 atoms, 2 k-points, 7 steps): 5.2 min on 32 vCPUs (Intel Xeon).", "r²SCAN single point with band energies, 6 runs (136 atoms, 9 k-points): from 45 s (bands at 10 k-points) to 88 s (bands at 30 k-points) on 16 vCPUs (AMD EPYC), summing to 6.1 min.", "PBE0 single point with band energies (136 atoms, 2 k-points, bands at 2 k-points): 3.8 min on 32 vCPUs (AMD EPYC).", "Together these used 7.8 vCPU-hours."]}}